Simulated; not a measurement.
{"material": "monolayer h-BN on TiN(100)", "family": "monolayer boron nitride on conductors", "design": {"channel": "h-BN", "contact": "TiN", "face": null}, "system": "monolayer h-BN on TiN(100)", "channel": "h-BN", "contact": "TiN", "contact_structure": "rock salt", "contact_face": "(100)", "method": "One unstrained sheet on a slab of the contact, relaxed in r²SCAN+rVV10 by our DFT code, with 0.1 eV of Gaussian smearing, from a structure that the learned potential PET-MAD had chosen and relaxed. The free sheet's HSE06 band edges, with spin–orbit shifts from r²SCAN in VASP, are placed by the electrostatic potential at the sheet's innermost atoms. The values are the cells' weighted mean.", "check_against_measurements": {"summary": "Against published spectra on nine clean conductors (graphite, and faces of Cu, Ni, Pt, Ir, Rh and Ru, such as those of Fernandez et al.), the hole barriers were all too low, by 0.49 eV on average. The change from one contact to another was 0.40 eV off (root mean square), against 0.93 for predicting no change, or 0.39 against 0.52 without Ni. Rh counts at the upper of its two bands, and Ru at an upper band that was read by eye from a figure of Brugger et al. (2008). With the value that they state, the change is 1.14 eV off, against 1.44. A tenth measured contact gave no result. The other properties, the metallic compounds and the layered conductors but graphite weren't compared. These figures are from single relaxations, with no second start close to the contact.", "properties": {"hole barrier": {"bar": "missed, with an error in a change of 1.14 eV if Ru counts at its source's own value, against a bar of 0.40 and 1.44 for predicting no change, though the least resolved change rests on the 0.40 eV that its upper band gives", "least_change_taken_as_resolved": "0.4 eV"}}}, "known_limit": "A grown sheet's large moiré, with its tightly and loosely bound regions, isn't represented. Free h-BN's calculated conduction edge lies at Γ and near the vacuum level, so it is probably a diffuse state outside the sheet, which a contact would move. It was shifted rigidly all the same. The barrier to the sheet's own band at K is about 0.5 eV higher.", "limits": "This is an ideal, clean and static contact to an undoped sheet, unlike a metal that is evaporated straight onto one. The free sheet's edges are moved rigidly, which leaves out the contact's screening of the gap and the mixing of their states. Barriers read from transistors can be far lower. Only pure Fe, Co and Ni have spin, and no charge density wave is looked for, though a contact's free top layer can relax into one. The sheet can shift one thin slab's work function by up to about 0.3 eV.", "definitions": "The electron barrier is the sheet's conduction edge less the Fermi level, and the hole barrier the Fermi level less its valence edge. The spacing is between the two facing planes of atoms. The work of separation parts the two without letting either relax.", "free_sheet": {"structure": "honeycomb", "lattice_A": [2.499, 2.499], "ionisation_energy_eV": 6.576, "electron_affinity_eV": 0.955}, "values": {"electron_barrier_eV": 1.308, "hole_barrier_eV": 4.313, "work_function_of_slab_underside_eV": 2.852, "vacuum_level_change_on_adding_sheet_eV": -0.426, "rigid_work_of_separation_J_per_m2": 0.509, "spacing_between_outer_planes_A": 3.058}, "cells": [{"contact_thickness": "5 planes", "contact_strains": [0.0247, -0.014], "area_A2": 27.05, "weight": 0.5, "values": {"electron_barrier_eV": 1.307, "hole_barrier_eV": 4.314, "work_function_of_slab_underside_eV": 2.85, "vacuum_level_change_on_adding_sheet_eV": -0.413, "rigid_work_of_separation_J_per_m2": 0.53, "spacing_between_outer_planes_A": 3.029}, "largest_force_eV_per_A": 0.024, "structure_from_learned_potential": {"cell_A": [[0.0, 4.329, 0.0], [-6.249, -2.165, 0.0], [0.0, 0.0, 26.701]], "symbols": ["B", "N", "B", "N", "B", "N", "B", "N", "B", "N", "Ti", "Ti", "Ti", "N", "N", "N", "Ti", "Ti", "Ti", "N", "N", "N", "Ti", "Ti", "Ti", "N", "N", "N", "Ti", "Ti", "Ti", "N", "N", "N", "Ti", "Ti", "Ti", "N", "N", "N"], "positions_A": [[-4.994, 0.993, 19.686], [-4.993, 2.434, 19.667], [-2.491, 0.986, 19.672], [-2.491, 2.432, 19.661], [-3.743, 3.151, 19.674], [-3.743, 4.597, 19.663], [0.008, 0.996, 19.695], [0.007, 2.437, 19.701], [-1.24, 3.158, 19.684], [-1.241, 4.599, 19.664], [-2.081, 2.164, 15.393], [0.001, -0.006, 15.408], [-4.166, -0.001, 15.393], [-6.247, 0.003, 15.578], [-4.163, 2.168, 15.572], [-2.083, 0.004, 15.573], [-2.083, 0.0, 13.397], [0.0, 2.165, 13.397], [-4.166, 2.165, 13.397], [-6.249, -2.165, 13.406], [-4.166, 0.0, 13.406], [-2.083, 2.165, 13.406], [-2.083, 2.165, 11.29], [0.0, 0.0, 11.29], [-4.166, 0.0, 11.29], [-6.249, 0.0, 11.288], [-4.166, 2.165, 11.288], [-2.083, 0.0, 11.288], [-2.083, 0.0, 9.177], [-6.249, 0.0, 9.177], [-4.166, 2.165, 9.177], [-6.249, -2.165, 9.17], [-4.166, 0.0, 9.17], [-2.083, 2.165, 9.17], [-2.083, 2.165, 7.18], [0.0, 4.329, 7.18], [-4.166, 0.0, 7.18], [-6.249, 0.0, 7.0], [-4.166, 2.165, 7.0], [-2.083, 0.0, 7.0]]}, "structure_after_dft": {"cell_A": [[0.0, 4.329, 0.0], [-6.249, -2.165, 0.0], [0.0, 0.0, 26.701]], "symbols": ["B", "N", "B", "N", "B", "N", "B", "N", "B", "N", "Ti", "Ti", "Ti", "N", "N", "N", "Ti", "Ti", "Ti", "N", "N", "N", "Ti", "Ti", "Ti", "N", "N", "N", "Ti", "Ti", "Ti", "N", "N", "N", "Ti", "Ti", "Ti", "N", "N", "N"], "positions_A": [[-5.142, 0.663, 18.832], [-5.137, 2.107, 18.852], [-2.627, 0.659, 18.736], [-2.624, 2.106, 18.709], [-3.889, 2.822, 18.707], [-3.891, 4.271, 18.665], [-0.137, 0.669, 18.938], [-0.133, 2.109, 18.986], [-1.378, 2.831, 18.878], [-1.387, 4.272, 18.915], [-2.088, 2.164, 15.726], [0.002, -0.002, 15.712], [-4.162, -0.0, 15.733], [-6.248, -0.002, 15.871], [-4.166, 2.164, 15.853], [-2.083, -0.001, 15.859], [-2.083, 0.0, 13.72], [0.0, 2.165, 13.72], [-4.166, 2.165, 13.72], [-6.249, -2.165, 13.717], [-4.166, 0.0, 13.717], [-2.083, 2.165, 13.717], [-2.083, 2.165, 11.606], [0.0, 0.0, 11.606], [-4.166, 0.0, 11.606], [-6.249, 0.0, 11.61], [-4.166, 2.165, 11.61], [-2.083, 0.0, 11.61], [-2.083, 0.0, 9.507], [-6.249, 0.0, 9.507], [-4.166, 2.165, 9.507], [-6.249, -2.165, 9.499], [-4.166, 0.0, 9.499], [-2.083, 2.165, 9.499], [-2.083, 2.165, 7.506], [0.0, 4.329, 7.506], [-4.166, 0.0, 7.506], [-6.249, 0.0, 7.339], [-4.166, 2.165, 7.339], [-2.083, 0.0, 7.339]]}}, {"contact_thickness": "6 planes", "contact_strains": [0.0247, -0.014], "area_A2": 27.05, "weight": 0.5, "values": {"electron_barrier_eV": 1.309, "hole_barrier_eV": 4.312, "work_function_of_slab_underside_eV": 2.854, "vacuum_level_change_on_adding_sheet_eV": -0.44, "rigid_work_of_separation_J_per_m2": 0.488, "spacing_between_outer_planes_A": 3.087}, "largest_force_eV_per_A": 0.035, "structure_from_learned_potential": {"cell_A": [[0.0, 4.329, 0.0], [-6.249, -2.165, 0.0], [0.0, 0.0, 28.857]], "symbols": ["B", "N", "B", "N", "B", "N", "B", "N", "B", "N", "Ti", "Ti", "Ti", "N", "N", "N", "Ti", "Ti", "Ti", "N", "N", "N", "Ti", "Ti", "Ti", "N", "N", "N", "Ti", "Ti", "Ti", "N", "N", "N", "Ti", "Ti", "Ti", "N", "N", "N", "Ti", "Ti", "Ti", "N", "N", "N"], "positions_A": [[-9.566, 1.023, 21.827], [-9.566, 2.466, 21.818], [-7.063, 1.022, 21.827], [-7.063, 2.466, 21.816], [-8.314, 3.184, 21.82], [-8.314, 4.63, 21.801], [-4.567, 1.028, 21.857], [-4.564, 2.469, 21.855], [-5.812, 3.192, 21.854], [-5.815, 4.633, 21.854], [-2.082, 2.167, 17.523], [0.0, -0.004, 17.525], [-4.163, -0.005, 17.526], [-6.247, 0.004, 17.7], [-4.164, 2.169, 17.704], [-2.081, 0.004, 17.699], [-2.083, 0.0, 15.519], [0.0, 2.165, 15.519], [-4.166, 2.165, 15.519], [-6.249, -2.165, 15.54], [-4.166, 0.0, 15.54], [-2.083, 2.165, 15.54], [-2.083, 2.165, 13.445], [0.0, 0.0, 13.445], [-4.166, 0.0, 13.445], [-6.249, 0.0, 13.392], [-4.166, 2.165, 13.392], [-2.083, 0.0, 13.392], [-2.083, 0.0, 11.263], [-6.249, 0.0, 11.263], [-4.166, 2.165, 11.263], [-6.249, -2.165, 11.313], [-4.166, 0.0, 11.313], [-2.083, 2.165, 11.313], [-2.083, 2.165, 9.184], [0.0, 4.329, 9.184], [-4.166, 0.0, 9.184], [-6.249, 0.0, 9.165], [-4.166, 2.165, 9.165], [-2.083, 0.0, 9.165], [-2.083, 0.0, 7.182], [-6.249, 0.0, 7.182], [-4.166, 2.165, 7.182], [-6.249, -2.165, 7.0], [-4.166, 0.0, 7.0], [-2.083, 2.165, 7.0]]}, "structure_after_dft": {"cell_A": [[0.0, 4.329, 0.0], [-6.249, -2.165, 0.0], [0.0, 0.0, 28.857]], "symbols": ["B", "N", "B", "N", "B", "N", "B", "N", "B", "N", "Ti", "Ti", "Ti", "N", "N", "N", "Ti", "Ti", "Ti", "N", "N", "N", "Ti", "Ti", "Ti", "N", "N", "N", "Ti", "Ti", "Ti", "N", "N", "N", "Ti", "Ti", "Ti", "N", "N", "N", "Ti", "Ti", "Ti", "N", "N", "N"], "positions_A": [[-9.681, 0.708, 20.827], [-9.681, 2.154, 20.818], [-7.167, 0.71, 20.853], [-7.169, 2.154, 20.856], [-8.423, 2.87, 20.77], [-8.423, 4.318, 20.726], [-4.68, 0.715, 20.947], [-4.673, 2.156, 20.984], [-5.922, 2.881, 20.962], [-5.927, 4.321, 21.003], [-2.084, 2.168, 17.722], [-0.004, 0.001, 17.707], [-4.161, 0.002, 17.71], [-6.25, 0.0, 17.869], [-4.165, 2.165, 17.865], [-2.084, 0.002, 17.854], [-2.083, 0.0, 15.705], [0.0, 2.165, 15.705], [-4.166, 2.165, 15.705], [-6.249, -2.165, 15.731], [-4.166, 0.0, 15.731], [-2.083, 2.165, 15.731], [-2.083, 2.165, 13.637], [0.0, 0.0, 13.637], [-4.166, 0.0, 13.637], [-6.249, 0.0, 13.593], [-4.166, 2.165, 13.593], [-2.083, 0.0, 13.593], [-2.083, 0.0, 11.484], [-6.249, 0.0, 11.484], [-4.166, 2.165, 11.484], [-6.249, -2.165, 11.532], [-4.166, 0.0, 11.532], [-2.083, 2.165, 11.532], [-2.083, 2.165, 9.428], [0.0, 4.329, 9.428], [-4.166, 0.0, 9.428], [-6.249, 0.0, 9.388], [-4.166, 2.165, 9.388], [-2.083, 0.0, 9.388], [-2.083, 0.0, 7.417], [-6.249, 0.0, 7.417], [-4.166, 2.165, 7.417], [-6.249, -2.165, 7.249], [-4.166, 0.0, 7.249], [-2.083, 2.165, 7.249]]}}], "notes_on_the_results": {"notes": ["in the first cell, a second start, pressed to 2.2 Å from the contact, found no lower minimum close to it", "in the second cell, a second start, pressed to 2.2 Å from the contact, found no lower minimum close to it"]}, "run_times": ["starting structure from the learned potential PET-MAD, 2 runs (40 to 46 atoms): 36 to 40 s each on 16 vCPUs (AMD EPYC).", "r²SCAN+rVV10 relaxation in our DFT code, 4 runs (40 to 46 atoms): 138 to 213 s each on 16 vCPUs (AMD EPYC).", "r²SCAN+rVV10 single point in our DFT code, 2 runs (40 to 46 atoms): 44 to 58 s each on 16 vCPUs (AMD EPYC).", "r²SCAN+rVV10 single points on the whole and its two parts in our DFT code, 2 runs (40 to 46 atoms): 53 to 90 s each on 16 vCPUs (AMD EPYC)."]}